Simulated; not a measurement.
{"formula": "VSbS3", "space_group": "Pnma", "property": "band gap", "method": {"name": "HSE06, without phonons or spin–orbit coupling, but for the values that name the coupling", "program": "dft", "known_error": "In our tests on 44 magnetic insulators of 3d metals, HSE06 missed the measured gap, mostly an edge of absorption, by 0.7 eV on average, and was usually too wide."}, "notes": ["HSE06 can open a false gap in a magnetic chalcogenide, pnictide or intermetallic compound of V, Cr, Fe, Co or Ni that is really a metal, or make a real gap far too wide: in one of our tests three times the measured one.", "That is with the moments along c, and is only an estimate, since a magnet's band edges may be other states in the two methods.", "The remaining notes are on the crystal's structure and ground state.", "r²SCAN+rVV10 can choose the wrong magnetic order, or give one to a crystal that really has none."], "caution": "Some of these results are doubtful; see the notes after them.", "structure": {"cell": {"a": 8.423, "b": 3.649, "c": 13.388}, "sites": [["V", "4c", 0.1339, 0.25, 0.0393], ["Sb", "4c", 0.0236, 0.25, 0.6518], ["S", "4c", 0.0134, 0.25, 0.8862], ["S", "4c", 0.175, 0.25, 0.4904], ["S", "4c", 0.285, 0.25, 0.2016]], "relaxed_in": "r²SCAN+rVV10", "starting_structure": "a calculated one from the Alexandria database"}, "values": {"band_gap_eV": 1.28, "gap_type": "direct", "valence_top_at": "Γ", "conduction_bottom_at": "Γ", "least_direct_gap_eV": 1.28, "band_gap_with_spin_orbit_eV": 1.28}, "ground_state": {"method": "r²SCAN+rVV10", "program": "dft", "energy_above_hull_meV_per_atom": 0, "band_gap_eV": 0.56, "band_gap_with_spin_orbit_eV": 0.55, "magnetic_order": "ferromagnetic"}, "notes_on_the_results": {"notes": ["Both edges belong to the majority spin.", "HSE06's state is the lower of two that were found with the d or f orbitals filled differently, by 2 meV per atom.", "Spin–orbit coupling doesn't change the gap in r²SCAN+rVV10 on this structure, and so is taken not to change HSE06's."]}, "run_times": {"this_property": ["HSE06 single point with band energies, 2 runs (20 atoms, 24 k-points, bands at 7 k-points, spin-polarised): 55 to 96 s each on 16 vCPUs (AMD EPYC).", "PBEsol+U single point, 2 runs (20 atoms, 8 k-points, spin-polarised): 12 s each on 4 vCPUs (AMD EPYC).", "PBEsol+U search for the lowest filling of the orbitals (20 atoms, 8 k-points, spin-polarised, light settings): 3.6 min on 4 vCPUs (AMD EPYC).", "Together these used 56 vCPU-minutes."]}}